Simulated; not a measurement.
{"material": "amorphous SiO₂/largely crystalline HfO₂ with an oxide layer of Ho, at 10.9×10¹⁴ cations/cm²", "family": "thinner and thicker dipole layers between amorphous silica and largely crystalline hafnia", "design": {"dopant": "Ho", "codopant": null, "share": 50, "cations": 12}, "added_cations_1e14_per_cm2": {"Ho": 10.88}, "method": "Learned potentials made this structure. NEP89 quenched the two films, and PET-MAD relaxed them, and then, with every mass set to 25 u, melted the middle of the stack at 5000 K, held it at 3200 K for 4.5 ps, cooled it to 1400 K in 9 ps and then to 100 K, and relaxed it. r²SCAN in our DFT code at 500 eV (PAW, Γ point, dipole correction) then relaxed it for up to 12 steps, towards 0.12 eV/Å. Atoms tagged 0 stayed where the potentials put them, and those tagged 2 moved as one body. The undoped stacks' and crystalline oxides' values were calculated beforehand in our DFT code, with the same PAW files. A threshold shift is the vacuum step of a blank, which is the same stack with a layer of HfO₂, less this stack's. The learned potential is poor for open 4f shells, so it melted Y in place of Ho, and only the DFT relaxation tells the two apart. There Ho is trivalent, with its 4f electrons held in the core, so their levels are left out of the gap. The blank's layer has as many cations as this one. What HSE06 adds to the blank is taken from a blank with eight. No cell was tested for whether bonds still join the silica to the hafnia.", "check_against_measurements": {"summary": "At these doses this method failed its check, on La, Al and Y. With 4 cations their shifts from the blank were 0.165 V off (root mean square), where predicting no shift gives 0.166, and with 12 they were 0.37 V off, against 0.29. From the stack with no layer, which wasn't the check's zero, they were 0.05 and 0.20 V off. At both doses the three came out in the measured order, and differences between them were 0.04 and 0.31 V off, against 0.26 and 0.47 for predicting none. The measured values were interpolated or scaled from other doses. The other elements, and the gap, thickness and energy, are unchecked.", "properties": {}}, "limits": "There is no silicon channel, gate metal or fixed charge, and the layer was put at the interface by hand. The potentials have no explicit long-range electrostatics. PET-MAD's energies favour large dipoles more than r²SCAN's do, so it probably exaggerates differences between layers. The slab's free faces can set its gap. The melt's height is fixed by an assumed volume for each oxide, which the added thickness mostly repeats.", "caution": "Some of these results are doubtful; see the notes after them.", "zero_of_the_shifts": "The blank only adds HfO₂ to HfO₂, which should shift nothing, yet its vacuum step lies 0.41 ± 0.05 V from that of the stack with no layer, for an unknown cause. So the zero of these shifts is unsure by about that much, and those from the blank were mostly more negative than the measured ones.", "cells": 128, "threshold_shift_V": {"mean": -0.715, "standard_error": 0.075}, "added_thickness_angstrom": {"mean": 3.7, "standard_error": 0.026}, "slab_gap_r2SCAN_plus_HSE06_opening_eV": {"mean": 4.927, "standard_error": 0.037}, "energy_per_cation_from_crystalline_oxide_eV": {"mean": 0.021, "standard_error": 0.021}, "single_cells_shifts_V": [-1.06, 1.44, -0.34, 1.82, -1.35, -1.07, -3.22, -0.9, -1.45, 0.14, -0.6, 0.35, -2.44, -0.68, -1.06, -1.85, 0.6, -1.62, -0.66, 0.41, -0.49, -0.9, 1.0, -0.58, -1.71, -0.64, 0.63, -0.35, -0.93, -1.69, -0.26, -0.46, -1.21, -1.47, -0.34, -0.9, -1.04, -0.35, -0.24, -0.01, 0.14, -2.54, -0.63, -0.83, -0.84, -0.44, -0.85, -1.19, -2.12, -0.96, -0.93, -0.6, -1.19, -0.45, -0.5, -1.23, -1.78, -1.87, -2.41, -0.38, 0.27, -0.3, -2.08, -2.59, -1.54, -1.78, -0.27, 0.21, -0.6, 0.13, -1.36, 0.27, -0.18, -0.49, -1.08, -1.13, 0.11, 0.9, -0.48, 0.22, -1.34, -1.16, -0.06, 0.07, -0.68, 0.96, 0.76, -0.8, -0.5, -0.66, -0.47, -1.36, -0.3, -1.25, -1.22, -1.42, -2.59, -1.27, -0.83, -1.54, -0.38, -0.67, -0.12, -0.98, -0.78, 0.04, -0.21, -0.18, -0.95, 0.43, -0.79, -0.59, -0.81, -1.32, -0.89, -1.03, 1.23, -1.84, -0.87, -1.44, -0.42, -1.69, -0.33, -0.31, -1.01, -0.93, 0.3, -0.44], "report": "Means over 128 cells, each ± its standard error. Learned potentials melted, quenched and relaxed them, and r²SCAN relaxed their middles further.\nThreshold shift from the blank: −0.71 ± 0.07 V. Single cells scatter by 0.85 V, with quartiles of −1.21, −0.68 and −0.29 V.\nThat is a dipole of −0.17 ± 0.02 D for each added cation, counted positive where the hafnia's side is positive.\nFrom the stack with no layer, the shift would be −0.30 ± 0.07 V. At this dose that zero came nearer the measurements, on the three elements that were compared.\nFormal ionic charges on the same atoms, with no electronic screening, would give −1.44 ± 0.33 V from the blank.\nIn 4 of the cells, HSE06 at fixed atoms moves the shift by +0.02 ± 0.02 V. That isn't included.\nNo measured shift was compared for Ho.\nHo: effective coordination number 5.3, with Ho–O bonds of 2.25 Å. Of its oxygens, 42% also bind Si and 54% Hf. Its depths have a standard deviation of 2.3 Å.\nAgainst the stack with no layer, Si–O–Si bridges change by −3.6 ± 0.2 a cell, and oxygens on just one Si by +7.3 ± 0.4. Against the blank, whose HfO₂ itself opens about two bridges, they change by −1.3 ± 0.2 and +2.5 ± 0.4.\nThickness added to the stack with no layer: +3.70 ± 0.03 Å. The melt was held 4.02 Å taller, by an assumed 36.9 Å³ for each added cation with its oxygen, so this thickness mostly repeats an input.\nGap of the whole slab: 4.93 ± 0.04 eV, against 5.10 in the blank. It is r²SCAN's mean of 3.92 eV, plus the 1.00 eV that HSE06 adds in 4 of the cells.\nIn r²SCAN the highest filled state lies 95% on O, with 25% in the two unmelted outer layers. In r²SCAN the lowest empty state lies 52% on O, 32% on Hf, 10% on Ho, 6% on Si, with 53% in the two unmelted outer layers. A state's shares are as our DFT code divides it among the atoms, and another division would give other shares.\nEnergy to take in a cation from Ho₂O₃ (space group 206, relaxed in r²SCAN in VASP): +0.02 ± 0.02 eV. It includes what the fast quench leaves in the glass.\nThe learned potential is poor for open 4f shells, so it melted Y in place of Ho, and only the DFT relaxation tells the two apart. There Ho is trivalent, with its 4f electrons held in the core, so their levels are left out of the gap.\nThe blank's layer has as many cations as this one. What HSE06 adds to the blank is taken from a blank with eight. No cell was tested for whether bonds still join the silica to the hafnia.\nr²SCAN's root mean square force on the melted atoms was 0.24 eV/Å before it relaxed them. The largest force left in a cell has a median of 0.11 eV/Å, and is at most 2.26.", "notes_on_the_results": {"known_limit": "Where our DFT code holds a lanthanide's 4f shell in the core, it uses pslibrary's PAW files with an added f projector. That projector was set by agreement with VASP, so a repeat in VASP isn't wholly independent. "}, "run_times": ["melt and quench of 2 cells with the learned potential PET-MAD, 64 runs (174 atoms): 2,765 to 5,926 s each on 4 vCPUs (AMD EPYC, Intel Xeon).", "r²SCAN relaxation in our DFT code, 128 runs (174 atoms): 174 to 1,104 s each on 16 vCPUs (AMD EPYC, Intel Xeon).", "HSE06 single point in our DFT code, 4 runs (174 atoms): 585 to 1,023 s each on 16 vCPUs (AMD EPYC, Intel Xeon)."]}